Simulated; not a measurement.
{"formula": "AgIr2S4", "space_group": "Fd-3m", "property": "band gap", "method": {"name": "HSE06, without phonons or spin–orbit coupling", "program": "dft", "known_error": "In our tests HSE06 closed several narrow gaps, of up to 0.3 eV, and an optical one of 0.75 eV. A zero can also be false where the real crystal has a lower symmetry."}, "notes": ["The calculation keeps the crystal's symmetry, so it could miss a gap that needs orbitals or charges to order, or atoms to pair."], "structure": {"origin_choice": 2, "cell": {"a": 10.127}, "sites": [["Ag", "8a", 0.125, 0.125, 0.125], ["Ir", "16d", 0.5, 0.5, 0.5], ["S", "32e", 0.2664, 0.2664, 0.2664]], "relaxed_in": "r²SCAN", "starting_structure": "a calculated one, made by putting other elements into a structure from the Materials Project or the Crystallography Open Database and relaxing it with the learned potential PET-OMat"}, "values": {"band_gap_eV": 0.0, "band_gap_with_spin_orbit_eV": null}, "ground_state": {"method": "r²SCAN", "program": "dft", "energy_above_hull_meV_per_atom": 20, "band_gap_eV": 0.0, "band_gap_with_spin_orbit_eV": 0.0, "magnetic_order": "none"}, "notes_on_the_results": {"notes": ["HSE06 with spin–orbit coupling wasn't run, since so plain a metal would have no gap with it either."]}, "run_times": {"this_property": ["HSE06 single point with band energies (14 atoms, 4×4×4 k-mesh, bands at 4 k-points): 27 s on 16 vCPUs (AMD EPYC).", "HSE06 single point (14 atoms, 4×4×4 k-mesh): 22 s on 16 vCPUs (AMD EPYC).", "Together these used 13 vCPU-minutes."]}}